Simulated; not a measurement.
{"formula": "Tl4Br3Cl", "space_group": "P2/c", "property": "Bader charges", "method": {"name": "r²SCAN+rVV10, with Bader's analysis of the density", "program": "our DFT code", "known_error": "In our tests on over 100 crystals, our DFT code's and VASP's mean charges of an element differed by 0.01 e in the median, and by about 0.3 e at most, in perchlorates, where our DFT code's match a calculation with all the electrons."}, "notes": ["A Bader charge is not an oxidation state: in a salt it's usually smaller, and in an alloy it also counts how the atoms share the space.", "Our own script averages the atoms' charges, and gives any maximum of the density on a bond between two like atoms of a non-metal or metalloid to those atoms.", "The values leave out spin–orbit coupling.", "The remaining notes are on the crystal's structure and ground state.", "Without spin–orbit coupling, the gap in r²SCAN+rVV10 of a halide of Tl or Pb is typically about 10% too narrow.", "With spin–orbit coupling a gap in r²SCAN+rVV10 is usually too narrow, so it needn't be nearer the real one than the gap without."], "caution": "The crystal's structure or ground state is in some doubt; see the notes after the results.", "values": {"mean_charges_e": {"Tl": 0.68, "Br": -0.67, "Cl": -0.73}, "mean_basin_volumes_Å3": {"Tl": 32.7, "Br": 38.8, "Cl": 33.0}}, "structure": {"cell": {"a": 8.01, "b": 9.255, "c": 8.015, "beta": 109.46}, "sites": [["Tl", "4g", 0.2538, 0.1333, 0.0065], ["Tl", "4g", 0.2594, 0.3768, 0.4978], ["Br", "2e", 0, 0.1198, 0.25], ["Br", "2e", 0, 0.6218, 0.25], ["Br", "2f", 0.5, 0.8775, 0.25], ["Cl", "2f", 0.5, 0.3815, 0.25]], "relaxed_in": "r²SCAN+rVV10", "starting_structure": "a calculated one from the Alexandria database"}, "ground_state": {"method": "r²SCAN+rVV10", "program": "our DFT code", "energy_above_hull_meV_per_atom": 37, "magnetic_order": "none"}, "notes_on_the_results": {"notes": ["The remaining notes are on the crystal's structure and ground state.", "Another structure of this formula, one from the Materials Project in space group P4/mmm, lies 35 meV per atom below the crystal."]}, "run_times": {"this_property": ["Our DFT code, r²SCAN+rVV10 single point with Bader charges (16 atoms, 72 k-points): 21 s on 16 vCPUs (Intel Xeon)."]}}